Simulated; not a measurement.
{"formula": "SnS2", "space_group": "P-3m1", "property": "Seebeck coefficient against doping and temperature", "of": {"carriers": "electrons"}, "method": {"name": "Boltzmann equation at a constant relaxation time, on r²SCAN's bands with spin–orbit coupling and without rVV10", "program": "The DFT code and BoltzTraP2 26.3.1", "known_error": "In our only tests with gaps over 1 eV in r²SCAN, on three oxides and TiCoSb, whose gaps reach 2.2 eV, it fell short of all 14 measured coefficients, typically by a third."}, "notes": ["BoltzTraP2 interpolated the bands from 405 k-points that symmetry leaves distinct, and misses further points near the edges by about 1 meV.", "Each mass is that of one parabolic band with as many electrons and the same conductivity or Seebeck coefficient.", "The values without an axis are for grains of all orientations side by side.", "While one sign of carrier conducts, the coefficient depends on how the relaxation time changes with energy, and not on its length. The second set of values has scattering in proportion to the density of states, which in doped crystals missed measurements by more, nearly always falling short, and sometimes had the wrong sign.", "The highest power factor is sought among the dopings of 10¹⁷ to 10²¹ per cm³ that give the coefficient the carriers' own sign, and leave the Fermi level within 0.5 eV of the gap.", "Doping only moves the Fermi level in the static crystal's bands, which is crude at 10²¹ per cm³. Phonon drag and polarons are left out, and whether the crystal can be so doped or so heated isn't calculated.", "The remaining notes are on the crystal's structure and ground state.", "The gap in r²SCAN+rVV10 is typically 20 to 30% too narrow, by our tests."], "caution": "Some of these results are doubtful; see the notes after them.", "values": {"net_doping_per_cm3": [1e+18, 1e+19, 1e+20, 1e+21], "seebeck_coefficient_microvolt_per_K": {"300 K": [-568, -371, -185, -52], "600 K": [-658, -460, -265, -96], "900 K": [-707, -509, -312, -130]}, "seebeck_coefficient_with_scattering_by_density_of_states_microvolt_per_K": {"300 K": [-511, -315, -139, -30], "600 K": [-608, -411, -220, -67], "900 K": [-662, -464, -269, -98]}, "seebeck_coefficient_by_axis_microvolt_per_K": {"a": {"300 K": [-572, -375, -189, -54], "600 K": [-662, -464, -270, -100], "900 K": [-712, -514, -317, -134]}, "c": {"300 K": [-548, -351, -163, -30], "600 K": [-626, -428, -233, -59], "900 K": [-667, -469, -272, -87]}}, "conductivity_over_relaxation_time_1e18_per_ohm_m_s": {"300 K": [0.06, 0.59, 5.8, 51], "600 K": [0.055, 0.55, 5.4, 49], "900 K": [0.052, 0.52, 5.1, 47]}, "conductivity_over_relaxation_time_by_axis_1e18_per_ohm_m_s": {"a": {"300 K": [0.075, 0.75, 7.4, 69], "600 K": [0.072, 0.72, 7.1, 67], "900 K": [0.069, 0.69, 6.8, 65]}, "c": {"300 K": [0.029, 0.29, 2.6, 15], "600 K": [0.022, 0.22, 2.1, 13], "900 K": [0.017, 0.17, 1.7, 12]}}, "undoped_seebeck_coefficient_microvolt_per_K": {"900 K": -506}, "undoped_seebeck_coefficient_with_scattering_by_density_of_states_microvolt_per_K": {"900 K": -894}, "undoped_seebeck_coefficient_by_axis_microvolt_per_K": {"a": {"900 K": -747}, "c": {"900 K": 343}}, "undoped_conductivity_over_relaxation_time_1e18_per_ohm_m_s": {"900 K": 0.00064}, "undoped_conductivity_over_relaxation_time_by_axis_1e18_per_ohm_m_s": {"a": {"900 K": 0.00074}, "c": {"900 K": 0.00042}}, "undoped_carriers_of_each_sign_per_cm3": {"900 K": 9200000000000000.0}, "fermi_level_above_the_conduction_band_bottom_eV": {"300 K": [-0.1, -0.04, 0.03, 0.19], "600 K": [-0.27, -0.15, -0.02, 0.18], "900 K": [-0.45, -0.27, -0.09, 0.16]}, "conductivity_mass_in_electron_masses": {"300 K": [0.47, 0.47, 0.48, 0.55], "600 K": [0.51, 0.51, 0.52, 0.57], "900 K": [0.55, 0.55, 0.55, 0.6]}, "seebeck_mass_in_electron_masses": {"300 K": [1.8, 1.8, 1.8, 1.7], "600 K": [1.8, 1.8, 1.8, 1.7], "900 K": [1.7, 1.7, 1.7, 1.7]}, "highest_power_factor_over_relaxation_time_1e10_W_per_m_K2_s": {"300 K": 21, "600 K": 52, "900 K": 82}, "doping_at_that_power_factor_per_cm3": {"300 K": 2e+20, "600 K": 4e+20, "900 K": 7e+20}, "seebeck_coefficient_at_that_power_factor_microvolt_per_K": {"300 K": -136, "600 K": -152, "900 K": -158}, "gap_of_these_bands_eV": 1.75}, "structure": {"cell": {"a": 3.661, "c": 5.965}, "sites": [["Sn", "1a", 0, 0, 0], ["S", "2d", "1/3", "2/3", 0.2455]], "relaxed_in": "r²SCAN+rVV10", "starting_structure": "a calculated one from the Materials Project"}, "ground_state": {"method": "r²SCAN+rVV10", "program": "dft", "energy_above_hull_meV_per_atom": 0, "magnetic_order": "none"}, "notes_on_the_results": {"notes": ["The bands have a gap of 1.75 eV, against a gap of 1.75 eV without spin–orbit coupling.", "Within 0.3 eV of their bottom, the conduction bands have minima at a point near k = (0, 0.47, 0.32) (6 valleys). Here k is in the reciprocal axes of the conventional cell. Valleys with a barrier of under 15 meV between them count as one.", "The undoped values hang on the gap, and the coefficient above all on the assumption that electrons and holes have the same relaxation time. At 900 K they hold only for a perfect crystal, since a real one's defects can outnumber so few carriers. At 900 K the coefficient can be tens of μV/K off, since the sums count no state over 18 kT from the Fermi level. At 300 and 600 K the gap is too wide for the sums to give them."]}, "run_times": {"this_property": ["r²SCAN single point, 2 runs (3 atoms): 2 s (196 k-points) and 5 s (700 k-points) on 4 vCPUs (AMD EPYC).", "r²SCAN single point with band energies, 3 runs (3 atoms, 196 k-points): from 2 s (bands at 15 k-points) to 4 s (bands at 32 k-points) on 4 vCPUs, summing to 10 s.", "r²SCAN+SOC single point with band energies, 2 runs (3 atoms, 196 k-points): 10 s (bands at 80 k-points) and 19 s (bands at 153 k-points) on 4 vCPUs (AMD EPYC).", "r²SCAN+SOC single point with band energies (3 atoms, 196 k-points, bands at 212 k-points): 13 s on 16 vCPUs (AMD EPYC).", "BoltzTraP2, band interpolation and Boltzmann transport (3 atoms, 6 bands, 405 irreducible k-points): 16 s on 4 vCPUs (AMD EPYC).", "BoltzTraP2, band interpolation and search for valleys (3 atoms, 6 bands, 405 irreducible k-points): 11 s on 4 vCPUs (AMD EPYC).", "Together these used 8.3 vCPU-minutes."]}}